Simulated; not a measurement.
{"fragment": "CO", "formula": "CO", "covered_by": "O*, 14 in the cell, or 13.8 a nm²", "face": "Ru(0001)", "about": "Part of a network of reactions for the thermal atomic layer deposition of Ru on itself. The slab was cut from the crystal at rev-vdW-DF2's lattice (a = 2.711, c = 4.276 Å), and is 6.4 Å thick, with its lowest 50% of atoms held. In rev-vdW-DF2's tests of this slab with Cl, CO and an adatom, a finer k-mesh than the energies' moved an energy of adsorption by up to 0.01 eV (0.5%), a wider cell (where the site was the same) by 0.01 eV (0.6%), and more held layers by 0.07 eV (3.3%), where the percentages are of those energies' mean size.", "method": "Plane-wave PAW DFT in our DFT code. rev-vdW-DF2 made the structures and vibrations, from starts that learned potentials proposed, and r²SCAN+rVV10, optB88-vdW and RPBE are single points on those structures. optB88-vdW is close kin to rev-vdW-DF2, so their agreement shows little. RPBE has no dispersion, so it binds large fragments too weakly, to the slab and to each other. A star marks what is adsorbed. Energies are electronic, with no zero-point energy unless they say so. PET-MAD ran with D3 dispersion. The slab is Ru64, with its lowest 32 atoms held, in a cell of 1.02 nm² by 25 Å, with a dipole correction. Its k-mesh is 2×2 shifted for structures and 3×3 shifted for energies, which are extrapolated from a Gaussian smearing of 0.2 eV. Each energy had a search for lower electronic states. rev-vdW-DF2's also tested for a magnet, and the other methods have spin only where it found one. In a bond or a structure the slab's atoms are marked (s) and the layer's (l), and z is from the slab's highest atom under the layer alone. Atoms count as bonded within 1.22 times the sum of their covalent radii plus 0.1 Å, and hollows of different stacking aren't told apart. Wavenumbers are with the slab held still, so by the reduced mass the stretch of a bond to one of its atoms is too low, by up to about half where that atom is much the lighter. The layer is held still too, so the stretch of a heavy atom's bond to one of its light atoms can be several times too low. The layer's copies are spectators, and whatever the equation names is added to them. Every structure has that same count, which stay whole on the slab but are arranged anew, and its energy is taken against the layer alone, as its own search arranged it, which needn't be the lowest way. What is added can squeeze the spectators into the rest of a small cell, which can cost more than on a wide face at this coverage. Only a metal atom that is added, bare or in a complex, may bond to spectators, and not if one of its ligands is their like. Any other bond to one counts as another species, and so as another step. Whether such a layer would form, or last at a process's temperature, isn't tested here.", "the_layer_alone_in_rev-vdW-DF2": {"copies_by_their_bonds": {"O to 3 Ru": 14}}, "known_errors": ["Against 9 binding energies of H, O and small molecules on Ru, Rh and Ir, derived from measurements, the mean absolute error was 0.33 eV (29% of the mean size) in rev-vdW-DF2, 0.49 (43%) in r²SCAN+rVV10, 0.33 (29%) in optB88-vdW and 0.29 (25%) in RPBE. In rev-vdW-DF2, all of them were too strong. RPBE's error is mostly that of NH₃ and two alkanes, which it binds too weakly or not at all. In rev-vdW-DF2, 7 differences between them of over 0.2 eV (0.61 on average) were 25% off, and 100% had the right sign. So rev-vdW-DF2 missed our pass mark (0.2 eV and 25%, with differences under 50% off and 85% right in sign). Trends between faces are barely tested. No measured case had a halogen, a precursor or a large ligand, or was on Mo or a compound.", "That check is of clean faces. Among spectators only two values were checked, water's binding among O on Ru and CO's barrier to burning among O on Rh (with 0.44 of a layer, against the measured 0.5), and the mean absolute error was 0.18 eV (20% of the mean size) in rev-vdW-DF2, 0.33 (37%) in r²SCAN+rVV10, 0.18 (21%) in optB88-vdW and 0.27 (30%) in RPBE. These are too few for a pass.", "A lower arrangement may exist. A fragment that is no step's reactant has seldom had such a start.", "Of 161 random states and tops on covered faces, a search twice as long from another seed found one lower by over 0.1 eV for 29 (18%), by 1.12 eV at most, and only a higher one for 25. It found one for 1 of the 2 that had none.", "In 14 random cases with no spin in the narrower cells, VASP's r²SCAN+rVV10 gave the saddles' heights over their two ends within 0.008 eV of this program's on average (1.0% of their mean size), and 0.04 eV at worst."], "search": "The learned potential PET-MAD relaxed 72 starts, and then 32 changes to the lowest. Some were set aside, as a spectator rose out of contact with the slab (1 start). Another learned potential relaxed the lowest again. DFT relaxed 4 of the proposed structures.", "reaction": "CO(g) → CO*", "its_energy_eV": {"covered": {"rev-vdW-DF2": -0.83, "r²SCAN+rVV10": -1.01, "optB88-vdW": -0.73, "RPBE": -0.07, "range": "0.94 eV, 142% of their mean size (0.28 eV without RPBE)", "signs": "agree"}, "clean": {"rev-vdW-DF2": -2.03, "r²SCAN+rVV10": -2.22, "optB88-vdW": -1.99, "RPBE": -1.65}}, "rise_from_the_clean_face_eV": {"rev-vdW-DF2": 1.2, "r²SCAN+rVV10": 1.21, "optB88-vdW": 1.25, "RPBE": 1.58, "range": "0.38 eV, 29% of their mean size (0.05 eV without RPBE)", "signs": "agree"}, "in_rev-vdW-DF2": {"bonded": "C to 3 Ru", "bonded_on_the_clean_face": "C to 1 Ru", "bonds_to_the_slab_Å": {"C1–Ru(s)": [2.12, 2.13, 2.13]}, "own_bonds_Å": {"C1–O2": 1.18}, "bader_charge_e": -0.25, "bader_charges_e": {"C1": 0.75, "O2": -1.0}, "work_function_eV": {"the_layer_alone": 6.62, "with_it": 6.76}, "wavenumbers_cm-1": "179 184 367 409 439 1824", "to_the_nearest_spectators_Å": ["C1–O(l) 2.71", "C1–O(l) 2.72", "C1–O(l) 2.72"], "structure_Å": "C1 0.00 0.00 1.45; O2 0.01 0.00 2.62; Ru(s) -1.34 -0.77 -0.01; Ru(s) 1.36 -0.78 0.00; Ru(s) 0.00 1.57 0.00; O(l) -1.34 -2.34 1.20; O(l) -2.70 0.02 1.20; O(l) 1.35 2.36 1.22"}, "run_times": ["a search for a fragment's layers with the learned potential PET-MAD (82 atoms): 707 s on 16 vCPUs (AMD EPYC).", "anneals by molecular dynamics, and relaxations with a learned potential, and not DFT (78 atoms): 85 s on one shared H100.", "relaxations with a learned potential, and not DFT, 2 runs (78 to 80 atoms): 1 to 2 s each on one shared H100.", "rev-vdW-DF2 relaxation of a slab in our DFT code, 7 runs (78 to 80 atoms): 42 to 541 s each on 16 vCPUs (AMD EPYC, Intel Xeon).", "rev-vdW-DF2 single point on a slab in our DFT code, with a search for lower electronic states, 4 runs (78 to 80 atoms): 24 to 532 s each on 16 vCPUs (AMD EPYC, Intel Xeon).", "a search for a fragment's poses with the learned potential PET-MAD (66 atoms): 100 s on 16 vCPUs (AMD EPYC).", "a search for a fragment's poses among spectators with the learned potential PET-MAD (80 atoms): 220 s on 16 vCPUs (AMD EPYC).", "r²SCAN+rVV10 single point on a slab in our DFT code, with a search for lower electronic states, 2 runs (78 to 80 atoms): 321 to 343 s each on 16 vCPUs (Intel Xeon).", "optB88-vdW single point on a slab in our DFT code, with a search for lower electronic states, 2 runs (78 to 80 atoms): 64 to 139 s each on 16 vCPUs (AMD EPYC, Intel Xeon).", "RPBE single point on a slab in our DFT code, with a search for lower electronic states, 2 runs (78 to 80 atoms): 40 to 132 s each on 16 vCPUs (AMD EPYC, Intel Xeon).", "rev-vdW-DF2 force constants of an adsorbate by finite differences in our DFT code (80 atoms): 230 s on 16 vCPUs (AMD EPYC)."]}